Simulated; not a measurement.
{"formula": "Cr5Ge3", "space_group": "I4/mcm", "property": "dilute substitutional solute", "of": {"solute": "P"}, "method": {"name": "r²SCAN supercell, relaxed in a fixed cell and corrected for its strain", "program": "dft", "known_error": "In pure non-magnetic metals, plain r²SCAN missed 22 measured heats of solution by 0.13 eV on average and up to 0.5, 32 changes of volume by 0.6 Å³ and up to 3.8, with transition metals' the worst, and 18 bindings with a vacancy by 0.07 eV and up to 0.2, and all three heats at saturation were 0.3 to 0.7 eV too high; no compound was checked; no magnet was checked in this functional."}, "notes": ["One atom of P took the place of one of Ge or Cr in an antiferromagnetic supercell of 48 atoms that repeats every 9.7 Å, and the atoms were relaxed in the fixed cell. Each of four unlike sites was calculated.", "An element's sites are numbered in the order in which the structure lists them.", "The remaining notes are on the crystal's structure and ground state.", "r²SCAN can give a metal moments that are too large, or that the real one lacks, and can choose the wrong order.", "r²SCAN's large moments on Cr made several metals' volumes over 5% too large in our tests."], "caution": "The crystal's structure or ground state is in some doubt; see the notes after the results.", "values": {"replaces": "Ge", "site": ["Ge", "8h", 0.1668, 0.6668, 0], "heat_of_solution_from_its_element_eV": -0.73, "chemical_potential_of_the_replaced_atom_for_that_heat_from_its_element_eV": -0.03, "heat_of_solution_at_saturation_eV": 0.48, "change_of_volume_Å3_per_solute_atom": -4.1}, "structure": {"cell": {"a": 9.737, "c": 4.964}, "sites": [["Cr", "4b", 0, 0.5, 0.25], ["Cr", "16k", 0.0761, 0.2319, 0], ["Ge", "4a", 0, 0, 0.25], ["Ge", "8h", 0.1668, 0.6668, 0]], "relaxed_in": "r²SCAN", "starting_structure": "a calculated one from the Materials Project"}, "ground_state": {"method": "r²SCAN", "program": "dft", "energy_above_hull_meV_per_atom": 0, "magnetic_order": "antiferromagnetic"}, "notes_on_the_results": {"notes": ["Its heat of solution on Ge2 is −0.73 eV, counted from black P (space group Cmce; measured enthalpies usually start from red P or else from white P, which lies higher), so dissolving it gives off heat. That is for the growth of the host that favours the solute most, with a chemical potential, counted from the element at 0 K, of −0.03 eV for Ge, in equilibrium with elemental Cr. The heat would be −0.49 eV on Ge1, 0.63 eV on Cr1 and 0.86 eV on Cr2, in the growth that favours each. So those differences needn't be site preferences. The P prefers the site of Ge2 to that of Cr1 by 1.38 eV where the host is grown poorest in Ge, and the site of Ge2 to that of Cr1 by 1.33 eV where it is poorest in Cr. At saturation the heat on Ge2 is 0.48 eV, with chemical potentials, counted from the elements at 0 K, of −1.18 eV for P and 0.00 eV for Ge, in equilibrium with elemental Ge and solid Cr₂P from the Materials Project. The higher the heat at saturation, the less dissolves.", "With the P on Ge2, relaxing moves the nearest atoms: 10 Cr by between 0.10 Å inwards and 0.06 Å outwards. The P ends 0.06 Å off the site, and as nearest neighbours has 10 Cr at 2.46 to 2.94 Å. By the cell's stress and the host's bulk modulus, each atom of P would shrink the crystal by 4.1 Å³, or 28% of a mean atom's volume. The P has next to no moment.", "On Ge1 the P would change the volume by −3.4 Å³, and has 2 Ge at 2.47 Å and 8 Cr at 2.57 to 2.67 Å. On Cr1 it would change the volume by +3.3 Å³, ends 0.92 Å off the site, and has 6 Cr at 2.41 to 2.69 Å and 3 Ge at 2.47 to 2.80 Å. On Cr2 it would change the volume by +3.6 Å³, ends 0.60 Å off the site, and has 2 Ge at 2.40 to 2.87 Å and 5 Cr at 2.43 to 2.71 Å.", "No site between the atoms was calculated. Each cell was relaxed again after the P had been pushed 0.3 Å off its place, so that no symmetry could hold it. That lowered the cell's energy by 0.45 eV for the lone P on Cr1, and the results above are for that form. A lower form may still have been missed. Zero-point motion and the entropy of vibrations are left out.", "The remaining notes are on the crystal's structure and ground state.", "In its magnetic order, a distortion shifts atoms by up to 0.08 Å, which is averaged out in the structure that is given."]}, "run_times": {"this_property": ["Choice of a supercell: 2 s on 16 vCPUs (AMD EPYC).", "r²SCAN single point (16 atoms, 600 k-points, spin-polarised): 3.6 min on 16 vCPUs (AMD EPYC).", "r²SCAN single point, 7 runs (spin-polarised): from 1.9 min (16 atoms, 600 k-points) to 7.3 min (48 atoms, 200 k-points) on 16 vCPUs (AMD EPYC), summing to 33 min.", "r²SCAN relaxation in a fixed cell, 13 runs (48 atoms, 3×3×3 k-mesh, spin-polarised): from 51 s (5 steps) to 3.8 min (10 steps) on 16 vCPUs (AMD EPYC), summing to 28 min.", "Together these used 17 vCPU-hours.", "Its runs, timed or not, include those on the perfect crystal, but not any shared ones behind its elements' energies and its competing phases."]}}